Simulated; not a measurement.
{"property": "formation energy and charge levels of a defect in a 2D semiconductor or insulator", "host": "monolayer MoSe₂ (2H)", "formula": "MoSe2", "defect": "F on a site of Se beside a vacancy on a site of Se in the same plane of atoms", "symbol": "F_Se–v_Se", "series": ["Atoms on a site of Se, beside a vacancy on a site of Se in the same plane of atoms, in monolayer MoSe₂, with what is put in changing", "Monolayers with F on the site of an anion beside a vacancy on the site of an anion in the same plane of atoms, with the host changing"], "method": "Plane-wave PAW DFT in our DFT code, on a free-standing monolayer that repeats only in its plane, with no symmetry and no vibrations. r²SCAN+rVV10 made 76 rough relaxations in a cell of 48 sites at one k-point, from different sites, remade bonds, random moves and net spins, and from the lowest neutral shapes among 120 relaxations in a learned potential. The search had no starts from the learned potential PET-MAD. In 3,051 other cases its starts gave a neutral form over 0.1 eV (4% of a typical gap) below the other first starts' in 1.0%, and such a form of another defect in 2.4%. That test covered only neutral states. r²SCAN+rVV10 relaxed the lowest few at each charge in the main cell of 108 sites at Γ, and HSE06, which has no dispersion here, relaxed the lowest few of those, and each charge's shape at the next. r²SCAN+rVV10 also tried HSE06's lowest. rev-vdW-DF2 relaxed only r²SCAN+rVV10's lowest, or failing that HSE06's. Each of these three functionals has its own lattice, which is held. Forces were brought under 0.025 eV/Å. The charges from −2 to +2 were tried. The screened hybrid is a single point on HSE06's structure. It is r²SCAN with a share of exact exchange that follows the sheet's calculated screening, from 6% at short range to 100% at long range. Spin–orbit coupling is only in the values that name it, which are single points with any moment along the normal. Each listed charge's lowest state in the main cell was tested by our DFT code's search for lower electronic states. A charged cell is corrected to a lone defect by our own form of the dielectric-slab correction (after Komsa and others, Phys. Rev. X 4, 031044), with r²SCAN+rVV10's static polarisabilities and the far atoms' potentials.", "lab_check_and_known_error": "This kind missed its lab check for levels, sites and ionisation energies, and passed it for the type of doping. The levels were measured by tunnelling in Mo and W dichalcogenides on substrates, while these sheets are free, and are themselves uncertain by 0.1 to 0.35 eV. With spin–orbit shifts added, HSE06's one-electron levels missed 21 measured depths by 0.30 eV on average (14% of the gap, against a mark of 10%), mostly by being shallower, and ordered 87% of clearly different pairs rightly. Its charge transition levels missed 12 by 0.29 eV (15%), the screened hybrid's by 0.27 (14%), and both ordered only 55% rightly. HSE06 had the measured type of doping in 24 of 26 cases, and the site, shape or spin in 10 of 14, some of them measured on thicker crystals, and two hosts' ionisation energies missed by 3% on average. Before doubtful measurements were set aside those were 25 of 29, 10 of 15 and, for three hosts, 6%. No formation energy was checked against a measurement. In r²SCAN+rVV10, and mostly in Mo and W dichalcogenides, a cell about twice as large moved formation energies and levels by 0.02 eV on average (under 1% of the mean energy or gap), though a shallow carrier's can move by 0.2. In that functional VASP repeated 49 formation energies to 0.02 eV on average (0.7% of their mean size), and 99 levels to under 0.01 eV (0.3% of the gap). In 59 cases from across this kind, a search with three times the starts found an HSE06 state that was over 0.1 eV lower (4% of a typical gap) at 10 of 195 charges, by up to 0.85 eV, though at none in a Mo or W dichalcogenide.", "definitions": "A defect counts as named while its guests stay near their sites and no other atom leaves its own by most of a bond. Other defects of the same atoms, such as swaps, weren't searched in full. Charge transition levels are thermodynamic, between the lowest shapes and spins found at each charge, and include the weakly screened energy of charging a sheet in vacuum. Of the band gaps, only the screened hybrid's and G₀W₀'s have that energy too, so a level just beyond another method's edge (a negative depth) can be inside a free sheet's gap. The screened hybrid's depths can be a few tenths of an eV too large, as its gap is mostly wider than G₀W₀'s and lacks spin–orbit coupling. A substrate or a dielectric would narrow the gap, and make donors and acceptors shallower. A carrier spreads over the cell if its mean weight on the outer half of the atoms is over 60% of that on all. A charge that is only such a carrier isn't counted, and a method that doesn't hold a charge has no value for its levels. A defect that is positive at mid-gap acts as a donor, and one that is negative as an acceptor, while a neutral one may still be a deep trap. There two charges are given where a level lies within 0.1 eV, and a neutral defect's spread carrier counts as given up. The screening length is 2π times the in-plane polarisability. One-electron levels are Kohn–Sham eigenvalues above that method's valence band, aligned by the far atoms with no charge correction. They're among the ten bands on either side of the last filled one, less those that spread over the cell. Without spin or spin–orbit coupling each holds two electrons. HSE06's solid reservoirs have r²SCAN+rVV10's cells, which are scaled to its own minimum unless they hold layers, chains or molecules. In a limit that is rich in one of the host's elements, the monolayer sets the other's, and no further compound is considered. A method in which the monolayer is unstable against its elements has no such limits. Heights count from the bent sheet, and nearest atoms are in Å from the defect's middle, with z along the normal. Moments are Hirshfeld's. A small v is a vacancy.", "notes": ["F_Se–v_Se(0) has opposed moments in HSE06, which favours them, so it may be a broken-symmetry stand-in for the true spin state. Its largest moment is 0.8 μB there, and 0.7 in r²SCAN+rVV10.", "F_Se–v_Se(-1) has another spin within 0.05 eV in HSE06, so its spin is undecided.", "F_Se–v_Se(-2) has another spin within 0.05 eV in HSE06, so its spin is undecided.", "At the charge +2, r²SCAN+rVV10 didn't hold a further hole at the defect."], "host_values": {"lattice_constants_Å": {"HSE06": [3.281], "r²SCAN+rVV10": [3.304], "rev-vdW-DF2": [3.304]}, "bonds_in_HSE06_Å": {"Mo–Se": [2.51]}, "band_gap_eV": {"HSE06": 1.98, "screened hybrid": 2.44, "r²SCAN+rVV10": 1.57, "rev-vdW-DF2": 1.49, "r²SCAN+rVV10 with spin–orbit coupling": 1.46, "G₀W₀ from r²SCAN, on HSE06's structure": 2.18}, "valence_band_from_the_vacuum_eV": {"HSE06": -5.72, "screened hybrid": -5.99, "r²SCAN+rVV10": -5.58, "rev-vdW-DF2": -5.53, "r²SCAN+rVV10 with spin–orbit coupling": -5.48}, "static_screening_length_in_r²SCAN+rVV10_Å": 49.5, "carriers_trapped_by_the_perfect_sheet": {"about": "In the same cells and methods, the sheet with no defect was searched for a pair of holes or of electrons that traps itself, from joined atoms and broken bonds, and in HSE06 for a single carrier, from a few distortions. A positive depth means that they are lower trapped than in the band, and a negative one that the state is metastable. No barrier to trapping was calculated, and none of this was checked against a measurement.", "states": [{"carriers": "an electron", "structure_in_HSE06": "No bond is made or broken. The largest moment is 0.53 μB, on Mo.", "transition": "(0/-1)", "below_the_conduction_band_eV": {"HSE06": -0.29, "screened hybrid": -0.07}}]}, "formation_energy_eV_per_formula_unit": {"HSE06": -2.31, "r²SCAN+rVV10": -2.05, "rev-vdW-DF2": -1.85}}, "formation_energy_when_neutral_eV": {"from F₂ gas and solid Se (P3_121)": {"HSE06": 2.03, "r²SCAN+rVV10": 1.69, "rev-vdW-DF2": 1.72}, "on the two limits": "They are lower bounds, since a guest's own compounds with the host's elements may form first, which can raise them by several eV.", "Mo-rich, with F from F₂ gas": {"HSE06": -0.28, "r²SCAN+rVV10": -0.35, "rev-vdW-DF2": -0.13}, "Se-rich, with F from F₂ gas": {"HSE06": 2.03, "r²SCAN+rVV10": 1.69, "rev-vdW-DF2": 1.72}}, "energy_to_part_it_into_its_two_neutral_defects_eV": {"HSE06": 0.32, "r²SCAN+rVV10": 0.31, "rev-vdW-DF2": 0.27}, "charge_with_the_Fermi_level_at_mid_gap": {"HSE06": "0", "screened hybrid": "0", "r²SCAN+rVV10": "0", "rev-vdW-DF2": "0"}, "charges_stable_within_the_gap": {"HSE06": [1, 0, -1], "screened hybrid": [1, 0, -1]}, "charge_transition_levels": [{"transition": "(+1/0)", "from_the_vacuum_eV": {"HSE06": -5.15, "screened hybrid": -5.11, "r²SCAN+rVV10": -5.1, "rev-vdW-DF2": -5.01, "r²SCAN+rVV10 with spin–orbit coupling": -5.09}, "above_the_valence_band_eV": {"HSE06": 0.57, "screened hybrid": 0.88, "r²SCAN+rVV10": 0.48, "rev-vdW-DF2": 0.52, "r²SCAN+rVV10 with spin–orbit coupling": 0.39}, "below_the_conduction_band_eV": {"HSE06": 1.41, "screened hybrid": 1.56, "r²SCAN+rVV10": 1.09, "rev-vdW-DF2": 0.97, "r²SCAN+rVV10 with spin–orbit coupling": 1.08}}, {"transition": "(0/-1)", "from_the_vacuum_eV": {"HSE06": -4.1, "screened hybrid": -4.08, "r²SCAN+rVV10": -4.12, "rev-vdW-DF2": -4.1, "r²SCAN+rVV10 with spin–orbit coupling": -4.11}, "above_the_valence_band_eV": {"HSE06": 1.62, "screened hybrid": 1.9, "r²SCAN+rVV10": 1.46, "rev-vdW-DF2": 1.44, "r²SCAN+rVV10 with spin–orbit coupling": 1.37}, "below_the_conduction_band_eV": {"HSE06": 0.35, "screened hybrid": 0.53, "r²SCAN+rVV10": 0.11, "rev-vdW-DF2": 0.06, "r²SCAN+rVV10 with spin–orbit coupling": 0.09}}, {"transition": "(-1/-2)", "from_the_vacuum_eV": {"HSE06": -3.37, "screened hybrid": -3.31, "r²SCAN+rVV10": -3.33, "rev-vdW-DF2": -3.25, "r²SCAN+rVV10 with spin–orbit coupling": -3.33}, "above_the_valence_band_eV": {"HSE06": 2.36, "screened hybrid": 2.68, "r²SCAN+rVV10": 2.25, "rev-vdW-DF2": 2.28, "r²SCAN+rVV10 with spin–orbit coupling": 2.15}, "below_the_conduction_band_eV": {"HSE06": -0.38, "screened hybrid": -0.24, "r²SCAN+rVV10": -0.68, "rev-vdW-DF2": -0.79, "r²SCAN+rVV10 with spin–orbit coupling": -0.69}, "notes_on_the_results": {"caution": ["In HSE06 and the screened hybrid the perfect sheet's own level for trapped electrons is deeper than this one or within 0.2 eV of it, so in this step the defect holds them little better, if at all."]}}], "agreement_of_the_methods": "HSE06, r²SCAN+rVV10 and rev-vdW-DF2 agree on the sign of the formation energy from the elements, and span 0.34 eV, or 17% of the largest. HSE06, screened hybrid, r²SCAN+rVV10 and rev-vdW-DF2 agree on its charge at mid-gap. From the vacuum, the 4 functionals' (+1/0) levels span 0.14 eV, or 7% of HSE06's gap. From the vacuum, the 4 functionals' (0/-1) levels span 0.04 eV, or 2% of HSE06's gap. From the vacuum, the 4 functionals' (-1/-2) levels span 0.12 eV, or 6% of HSE06's gap.", "states": [{"charge": 1, "method": "HSE06", "net_spin_μB": 0, "structure": "One F lies 0.53 Å inwards and 0.07 Å sideways from a site of Se, with 3 Mo at 2.16 and 2.23 (×2) Å. A site of Se is empty, and around it Mo–Mo is 3.05, 3.09 and 3.14 Å, against 3.28 Å in the perfect sheet. The two sites are 3.28 Å apart, in one plane of atoms.", "Bader_charges_e": ["F -0.74"], "one_electron_levels_in_the_gap_eV": {"HSE06": ["1.39: empty, 74% on Mo, 25% on Se", "1.45: empty, 71% on Mo, 28% on Se", "1.84: empty, 79% on Mo, 20% on Se"], "r²SCAN+rVV10 with spin–orbit coupling": ["0.86 (×2): empty", "0.93 (×2): empty", "1.31 (×4): empty", "1.40 (×2): empty"]}, "charge_correction_eV": 0.7, "nearest_atoms": ["F 0.80 -1.39 1.01", "Mo 2.40 -0.52 -0.16", "Mo -0.76 -0.41 -0.23", "Mo 0.83 -3.30 -0.12", "Mo 0.73 2.25 -0.18", "Mo -2.36 2.29 -0.15", "Se 0.81 -1.47 -1.86", "Se -2.27 -1.30 1.54", "Se 2.27 1.30 1.53", "Se 0.77 4.09 1.54", "Se -3.96 1.40 1.57", "Se -2.39 4.13 1.56", "Se 4.01 -1.43 1.56", "Se -0.76 -4.22 1.59", "Se 2.43 -4.23 1.58", "Se -0.84 1.39 -1.89", "Mo -2.38 -3.29 -0.06"]}, {"charge": 0, "method": "HSE06", "net_spin_μB": 1, "structure": "One F lies 0.55 Å inwards and 0.07 Å sideways from a site of Se, with 3 Mo at 2.18 and 2.21 (×2) Å. A site of Se is empty, and around it Mo–Mo is 3.11, 3.18 and 3.23 Å, against 3.28 Å in the perfect sheet. The two sites are 3.28 Å apart, in one plane of atoms.", "largest_moments_μB": ["Mo 0.85", "Mo 0.63", "Mo -0.40", "Mo -0.17"], "Bader_charges_e": ["F -0.75"], "one_electron_levels_in_the_gap_eV": {"HSE06": ["0.43: up, filled, 71% on Mo, 28% on Se", "1.81: up, empty, 71% on Mo, 27% on Se", "0.03: down, filled, 72% on Mo, 28% on Se", "1.77: down, empty, 73% on Mo, 25% on Se"], "r²SCAN+rVV10 with spin–orbit coupling": ["0.57: filled", "1.23: empty", "1.27: empty", "1.36: empty", "1.46: empty"]}, "nearest_atoms": ["F 0.80 -1.40 0.99", "Mo 2.42 -0.50 -0.17", "Mo 0.84 -3.30 -0.14", "Mo -0.80 -0.49 -0.26", "Mo -2.34 2.29 -0.15", "Mo 0.77 2.33 -0.21", "Se 0.85 -1.46 -1.88", "Se 2.29 1.33 1.52", "Se -2.29 -1.32 1.54", "Se -3.94 1.40 1.57", "Se 0.78 4.13 1.54", "Se -2.36 4.14 1.56", "Se 4.02 -1.41 1.56", "Se -0.75 -4.20 1.58", "Se 2.44 -4.22 1.58", "Se -0.81 1.38 -1.88", "Mo -2.39 -3.29 -0.08"]}, {"charge": -1, "method": "HSE06", "net_spin_μB": 2, "structure": "One F lies 0.52 Å inwards from a site of Se, with 3 Mo at 2.20 (×2) and 2.25 Å. A site of Se is empty, and around it Mo–Mo is 3.15, 3.22 and 3.24 Å, against 3.28 Å in the perfect sheet. The two sites are 3.28 Å apart, in one plane of atoms.", "largest_moments_μB": ["Mo 0.91", "Mo 0.72", "Mo 0.62", "Mo -0.17", "Mo -0.16", "Mo -0.12"], "Bader_charges_e": ["F -0.75"], "one_electron_levels_in_the_gap_eV": {"HSE06": ["0.70: up, filled, 74% on Mo, 24% on Se", "0.83: up, filled, 73% on Mo, 26% on Se", "0.52: down, filled, 75% on Mo, 24% on Se"], "r²SCAN+rVV10 with spin–orbit coupling": ["0.35: filled", "0.83: filled", "0.91: filled"]}, "charge_correction_eV": 0.73, "nearest_atoms": ["F 0.82 -1.40 1.01", "Mo 2.42 -0.50 -0.18", "Mo 0.83 -3.28 -0.13", "Mo -0.77 -0.46 -0.26", "Mo -2.43 2.33 -0.19", "Mo 0.79 2.27 -0.23", "Se 0.84 -1.46 -1.89", "Se -2.30 -1.29 1.52", "Se 2.27 1.31 1.53", "Se 0.76 4.09 1.51", "Se -3.98 1.41 1.56", "Se -2.41 4.15 1.55", "Se -0.77 -4.19 1.58", "Se 4.00 -1.41 1.55", "Se 2.42 -4.21 1.58", "Se -0.85 1.40 -1.89", "Mo -2.41 -3.29 -0.07"], "next_states_found": [{"higher_by_eV": {"HSE06": 0.04}, "net_spin_μB": 2, "structure": "One F lies 0.38 Å inwards and 0.45 Å sideways from a site of Se, with 2 Mo at 2.11 and 2.14 Å. From it, that site's other neighbours are 1 Mo at 2.79 Å. A site of Se is empty, and around it Mo–Mo is 3.07, 3.15 and 3.26 Å, against 3.28 Å in the perfect sheet. The two sites are 3.28 Å apart, in one plane of atoms. Its moments are opposed (a broken-symmetry state), so this isn't a true gap between multiplets."}, {"higher_by_eV": {"HSE06": 0.04}, "net_spin_μB": 0, "structure": "One F lies 0.53 Å inwards and 0.11 Å sideways from a site of Se, with 3 Mo at 2.20, 2.23 and 2.28 Å. A site of Se is empty, and around it Mo–Mo is 3.13, 3.15 and 3.30 Å, against 3.28 Å in the perfect sheet. The two sites are 3.28 Å apart, in one plane of atoms. Its moments are opposed (a broken-symmetry state), so this isn't a true gap between multiplets."}]}, {"charge": -2, "method": "HSE06", "net_spin_μB": 3, "structure": "One F lies 0.39 Å inwards and 0.38 Å sideways from a site of Se, with 2 Mo at 2.14 Å. From it, that site's other neighbours are 1 Mo at 2.73 Å. A site of Se is empty, and around it Mo–Mo is 3.16 and 3.23 (×2) Å, against 3.28 Å in the perfect sheet. The two sites are 3.28 Å apart, in one plane of atoms.", "largest_moments_μB": ["Mo 0.94", "Mo 0.89", "Mo 0.72", "Mo 0.65", "Mo -0.16", "Mo -0.16", "Mo -0.14"], "Bader_charges_e": ["F -0.76"], "one_electron_levels_in_the_gap_eV": {"HSE06": ["0.56: up, filled, 67% on Mo, 26% on Se, 7% on F", "0.83: up, filled, 74% on Mo, 24% on Se", "0.90: up, filled, 73% on Mo, 26% on Se", "0.63: down, filled, 75% on Mo, 24% on Se"], "r²SCAN+rVV10 with spin–orbit coupling": ["0.02: filled", "0.47: filled", "0.73: filled", "0.94: filled", "1.01: filled"]}, "charge_correction_eV": 2.9, "nearest_atoms": ["F 0.80 -1.23 1.14", "Mo 2.42 -0.65 -0.12", "Mo -0.74 -0.61 -0.22", "Mo -2.40 2.17 -0.18", "Mo 0.82 2.14 -0.22", "Mo 0.85 -3.59 -0.25", "Se 2.32 1.20 1.55", "Se 0.86 -1.65 -1.83", "Se -2.28 -1.49 1.53", "Se 0.78 3.95 1.52", "Se -3.95 1.24 1.57", "Se 4.01 -1.60 1.57", "Se -2.37 3.98 1.55", "Se -0.74 -4.37 1.54", "Se 2.43 -4.40 1.54", "Se -0.81 1.23 -1.87"], "next_states_found": [{"higher_by_eV": {"HSE06": 0.01}, "net_spin_μB": 1, "structure": "One F lies 0.39 Å inwards and 0.38 Å sideways from a site of Se, with 2 Mo at 2.13 Å. From it, that site's other neighbours are 1 Mo at 2.73 Å. A site of Se is empty, and around it Mo–Mo is 3.16, 3.21 and 3.23 Å, against 3.28 Å in the perfect sheet. The two sites are 3.28 Å apart, in one plane of atoms. Its moments are opposed (a broken-symmetry state), so this isn't a true gap between multiplets."}, {"higher_by_eV": {"HSE06": 0.06}, "net_spin_μB": 1, "structure": "One F lies 0.37 Å inwards and 0.26 Å sideways from a site of Se, with 2 Mo at 2.13 and 2.20 Å. From it, that site's other neighbours are 1 Mo at 2.67 Å. A site of Se is empty, and around it Mo–Mo is 3.16, 3.23 and 3.25 Å, against 3.28 Å in the perfect sheet. The two sites are 3.28 Å apart, in one plane of atoms. Its moments are opposed (a broken-symmetry state), so this isn't a true gap between multiplets."}]}], "lowest_neutral_shapes_of_the_search": [{"method": "r²SCAN+rVV10, roughly, in the small cell", "above_the_lowest_eV": 0.0, "net_spin_μB": 1, "structure": "One F lies 0.53 Å inwards and 0.05 Å sideways from a site of Se, with 3 Mo at 2.21 (×2) and 2.24 Å. A site of Se is empty, and around it Mo–Mo is 3.12, 3.21 and 3.25 Å, against 3.30 Å in the perfect sheet. The two sites are 3.30 Å apart, in one plane of atoms."}, {"method": "r²SCAN+rVV10, roughly, in the small cell", "above_the_lowest_eV": 0.27, "net_spin_μB": 1, "structure": "One F lies 0.38 Å inwards and 0.44 Å sideways from a site of Se, with 2 Mo at 2.11 and 2.15 Å. From it, that site's other neighbours are 1 Mo at 2.80 Å. A site of Se is empty, and around it Mo–Mo is 3.08, 3.11 and 3.15 Å, against 3.30 Å in the perfect sheet. The two sites are 3.30 Å apart, in one plane of atoms."}, {"method": "r²SCAN+rVV10, roughly, in the small cell", "above_the_lowest_eV": 1.59, "net_spin_μB": 1, "structure": "One Mo lies 0.05 Å along the normal and 1.31 Å sideways from a site of Mo, with 1 F at 2.16 Å, 6 Se at 2.51 (×2), 2.53, 2.61, 2.68 and 2.81 Å and 3 Mo at 2.57, 2.59 and 3.54 Å. One Se lies 0.42 Å along the normal and 1.28 Å sideways from a site of Mo, with 3 Mo at 2.38 (×2) and 2.61 Å. One F lies 0.44 Å inwards and 0.35 Å sideways from a site of Se, with 2 Mo at 2.16 Å. From it, that site's other neighbours are 1 Mo at 2.83 Å. A site of Se is empty, and around it Mo–Mo is 3.56 Å, against 3.30 Å in the perfect sheet. A site of Se is empty, and around it Mo–Mo is 3.56 Å, against 3.30 Å in the perfect sheet."}], "run_times": ["r²SCAN+rVV10 single point in our DFT code (48 atoms): 16 s on 4 vCPUs (AMD EPYC).", "r²SCAN+rVV10 rough relaxations of the search, up to eight in turn, in our DFT code, 20 runs (47 atoms): 100 to 2,724 s each on 4 vCPUs (AMD EPYC 9755).", "relaxations with a learned potential, and not DFT (47 atoms): 5 s on one shared H100.", "r²SCAN+rVV10 single point in our DFT code, 6 runs (107 to 108 atoms): 47 to 237 s each on 16 vCPUs (AMD EPYC, AMD EPYC 9755, Intel Xeon 6975P-C).", "r²SCAN+rVV10 relaxation in our DFT code, 13 runs (107 atoms): 169 to 430 s each on 16 vCPUs (AMD EPYC 9755, Intel Xeon 6975P-C).", "HSE06 single point in our DFT code (108 atoms): 20 s on one H200.", "HSE06 relaxation in our DFT code, 11 runs (107 atoms): 14 to 70 s each on one H100.", "HSE06 search for a lower electronic state in our DFT code, 5 runs (107 atoms): 64 to 87 s each on one H100.", "r²SCAN+rVV10 search for a lower electronic state in our DFT code, 5 runs (107 atoms): 588 to 2,047 s each on 16 vCPUs (AMD EPYC 9755).", "screened hybrid single point in our DFT code (108 atoms): 43 s on one H200.", "screened hybrid single point with a search for a lower electronic state in our DFT code, 4 runs (107 atoms): 58 to 154 s each on one H100.", "rev-vdW-DF2 single point in our DFT code (108 atoms): 37 s on 16 vCPUs (AMD EPYC).", "rev-vdW-DF2 relaxation with a search for a lower electronic state in our DFT code, 4 runs (107 atoms): 163 to 548 s each on 16 vCPUs (AMD EPYC 9755, Intel Xeon 6975P-C).", "r²SCAN+rVV10 spin–orbit single point in our DFT code (108 atoms): 20 s on one H200.", "r²SCAN+rVV10 spin–orbit single point with a search for a lower electronic state in our DFT code, 4 runs (107 atoms): 25 to 70 s each on one H100."]}